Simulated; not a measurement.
{"formula": "Ba3InRuIrO9", "space_group": "P6_3mc", "property": "band gap and magnetic moments under pressure", "method": {"name": "r²SCAN, from cells of slightly less and more volume with the shape and atoms relaxed, at 0 K", "program": "dft", "known_error": "In our tests of r²SCAN on nine mostly stiff crystals without moments, the gap's dE/d ln V was on average 1.0 eV from the measured one and its dE/dP 7 meV per GPa, though a soft crystal's error per GPa can be many times that, and those tests say nothing of a magnet's slopes."}, "notes": ["The slopes leave out spin–orbit coupling, which can change them.", "The remaining notes are on the crystal's structure and ground state.", "The magnetic orders were compared without spin–orbit coupling, which is strong on Ru, and can change which is lowest.", "r²SCAN can choose the wrong magnetic order, or give one to a crystal that really has none."], "caution": "Some of these results are doubtful; see the notes after them.", "values": {"gap_slope_with_pressure_meV_per_GPa": null, "gap_slope_with_log_volume_eV": null, "least_direct_gap_slope_with_log_volume_eV": -1.13, "log_moment_slope_with_log_volume": 2.34, "hydrostatic_bulk_modulus_GPa": 128}, "structure": {"cell": {"a": 5.83, "c": 14.35}, "sites": [["Ba", "2a", 0, 0, 0], ["Ba", "2b", "1/3", "2/3", 0.1581], ["Ba", "2b", "1/3", "2/3", 0.8347], ["In", "2a", 0, 0, 0.2486], ["Ru", "2b", "1/3", "2/3", 0.4106], ["Ir", "2b", "1/3", "2/3", 0.5851], ["O", "6c", 0.1737, 0.8263, 0.3353], ["O", "6c", 0.1735, 0.8265, 0.6658], ["O", "6c", 0.4892, 0.5108, 0.4965]], "relaxed_in": "r²SCAN", "starting_structure": "a calculated one from the Materials Project"}, "ground_state": {"method": "r²SCAN", "program": "dft", "energy_above_hull_meV_per_atom": 10, "band_gap_eV": 0.37, "band_gap_with_spin_orbit_eV": 0.31, "magnetic_order": "antiferromagnetic"}, "notes_on_the_results": {"notes": ["With 1% less and more volume (steps of 0.01 in ln V), and the shape and atoms relaxed, in the same magnetic order, the pressure changes by +1.32 and −1.24 GPa, which is a bulk modulus of 128 GPa. Each 1% of volume changes a by 0.34% and c by 0.31%.", "The r²SCAN gap changes by +8 meV when squeezed and by −12 meV when stretched. Those make no single slope, as the bottom of the conduction bands moves to another k-point when squeezed. The squeezed side alone gives a dE/d ln V of −0.80 eV and the stretched side −1.21, and neither counts as a result.", "The least direct gap changes by +10 meV when squeezed and by −12 meV when stretched, so its dE/d ln V is −1.13 eV and its dE/dP is 8.8 meV per GPa.", "The integral of the spin density's size, which is 0.18 μB per atom, changes by −2.15% when squeezed and by +2.54% when stretched, so d ln m/d ln V is 2.34.", "The remaining notes are on the crystal's structure and ground state.", "The ground state's band edges weren't searched for again with spin–orbit coupling, so its gap with that may be too wide.", "Without a U, the gap in r²SCAN of a compound with moments on an open d shell can be several times too narrow."]}, "run_times": {"this_property": ["r²SCAN relaxation in a fixed cell, 6 runs (60 atoms, 48 k-points, spin-polarised): from 2.1 min (3 steps) to 3.7 min (5 steps) on 16 vCPUs (AMD EPYC), summing to 17 min.", "r²SCAN single point with band energies, 3 runs (60 atoms, 48 k-points, spin-polarised): from 2.3 min (bands at 36 k-points) to 3.2 min (bands at 37 k-points) on 16 vCPUs (AMD EPYC), summing to 7.8 min.", "Together these used 6.7 vCPU-hours."]}}